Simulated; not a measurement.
{"formula": "Fr2RbF3", "space_group": "Immm", "property": "spin–orbit splittings at the band edges", "method": {"name": "r²SCAN with spin–orbit coupling", "program": "dft", "known_error": "In our tests on 11 semiconductors with no atom heavier than tellurium, r²SCAN's split-off energies were typically 5% under the measured ones (in Carrier and Wei, arXiv:cond-mat/0403409), while its gaps are usually too narrow, and its spin splittings have had only one test against measurement (Sakano et al., arXiv:1205.3005)."}, "notes": ["The bands, and so the gap, were made self-consistent with spin–orbit coupling, with no atom moved.", "The crystal has an inversion, which with time reversal keeps every level twofold, so no band's spins are split.", "Coordinates of k are in the reciprocal axes of the conventional cell.", "The remaining notes are on the crystal's structure and ground state.", "Nearly all the compounds of Fr from which the hull is built are copies of like elements' compounds, so a missing competing phase is likelier than usual.", "The gap of a halide in r²SCAN is typically 25 to 35% too narrow, by our tests.", "With spin–orbit coupling a gap in r²SCAN is usually too narrow, so it needn't be nearer the real one than the gap without."], "structure": {"cell": {"a": 4.221, "b": 6.008, "c": 12.767}, "sites": [["Fr", "4i", 0, 0, 0.3324], ["Rb", "2a", 0, 0, 0], ["F", "2d", 0.5, 0, 0.5], ["F", "4j", 0.5, 0, 0.1497]], "relaxed_in": "r²SCAN", "starting_structure": "a guess, made by putting other elements into another crystal's structure, with its cell estimated from like compounds, by learned potentials and a fit to DFT's volumes"}, "values": {"r²SCAN_gap_without_the_coupling_eV": 5.38, "r²SCAN_gap_with_the_coupling_eV": 5.25, "valence_top_at": "zone-boundary point k = (0, 0, 1)", "conduction_bottom_at": "Γ", "valence_spin_splitting_meV": 0, "valence_spin_splitting_coefficient_α_eV_Å": 0, "conduction_spin_splitting_meV": 0, "conduction_spin_splitting_coefficient_α_eV_Å": 0}, "ground_state": {"method": "r²SCAN", "program": "dft", "energy_above_hull_meV_per_atom": 12, "magnetic_order": "none"}, "notes_on_the_results": {"notes": ["Without the coupling, neither edge is a threefold level that lies clear of the other bands, so no split-off energy is given."]}, "run_times": {"this_property": ["r²SCAN+SOC single point with band energies (6 atoms, 72 k-points, with a search for the band edges over many further k-points): 57 s on 16 vCPUs (Intel Xeon)."]}}